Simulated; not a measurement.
{"formula": "TaB2", "space_group": "P6/mmm", "property": "orbital make-up of the electronic states", "method": {"name": "r²SCAN, with Löwdin's projections of the states", "program": "our DFT code", "known_error": "In our tests on 61 crystals, our DFT code and VASP agreed within 0.05 eV on a centre and 1 point on a share nine times in ten, but another choice of orbitals often changes a share by 10 to 60% of itself, and typically moves a centre by 0.1 eV, or by 0.3 for an early metal's d and 0.7 for a metal's p."}, "notes": ["Our DFT code projects the states on free atoms' orbitals, made orthogonal by Löwdin's method, and our own script averages over energy, so counts and shares are approximate.", "A shell's centre is the mean energy of the middle 80% of its filled states, over all its element's atoms, and its marks are the means around their 10% and 90% points. Its count includes its share of the bonds, so a formally empty shell has one too.", "Energies are from the Fermi level, and states are counted down to −17 eV. A shell may have gaps between its marks, so its centre is a mean and needn't be a level. Weight in a distant band can pull a mark far out, and the centre too.", "Densities of states are of both spins, and are converged to about 5%, except beside narrow peaks and in dips. Those at the Fermi level are averaged over about 0.1 eV, so beside a steep edge they take in its tail.", "The rest of the states lies in shells that aren't named, such as most elements' outer s, or in no orbital, as between the atoms. Most metals' empty p shells aren't projected on, so their neighbours' counts and shares take in part of that weight.", "These states are calculated without spin–orbit coupling, which would split Ta 5d."], "structure": {"cell": {"a": 3.09, "c": 3.306}, "sites": [["Ta", "1a", 0, 0, 0], ["B", "2d", "1/3", "2/3", 0.5]], "relaxed_in": "r²SCAN", "starting_structure": "a measured one from the Crystallography Open Database"}, "values": {"filled_shells": {"Ta 5d": {"electrons_per_atom": 4.0, "centre_eV": -5.05, "lower_mark_eV": -10.7, "upper_mark_eV": -0.8}, "B 2p": {"electrons_per_atom": 2.5, "centre_eV": -6.86, "lower_mark_eV": -11.6, "upper_mark_eV": -3.6}}, "states_at_the_fermi_level_per_eV_per_atom": 0.31, "mean_states_per_eV_per_atom_in_ranges_from_the_fermi_level": {"−1.5 to 0 eV": 0.2, "−0.3 to 0 eV": 0.28, "0 to 0.3 eV": 0.38, "0 to 1.5 eV": 0.38}, "shares_at_the_fermi_level_percent": {"Ta 5d": 67, "B 2p": 28, "the rest": 5}, "states_at_the_fermi_level_per_eV_per_atom_of_its_element": {"Ta 5d": 0.63, "B 2p": 0.13}}, "ground_state": {"method": "r²SCAN", "program": "our DFT code", "energy_above_hull_meV_per_atom": 64, "magnetic_order": "none"}, "notes_on_the_results": {"notes": ["Within 1.5 eV of the Fermi level the density of states, per eV and atom and averaged over about 0.1 eV, is highest (0.42) at +0.25 eV. Within 1.5 eV of the Fermi level it is lowest (0.12) at the lower end of that range."]}, "run_times": {"this_property": ["Our DFT code, r²SCAN single point with density of states (3 atoms, 1,859 k-points, 11,520-point k-mesh for the density of states): 7 s on 4 vCPUs (Intel Xeon)."]}}